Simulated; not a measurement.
{"series": "Au_ad in monolayer WSe₂", "what_changes": "the biaxial strain", "about": "These values are gathered from the members' own records, and the series may have further members that aren't given here. A pair of members is compared in the methods that have both. The methods disagree on it if two put it in opposite orders, each by more than any stated margin, and it's otherwise too close to tell if one is within that margin. Signs are counted likewise. A percentage is null where the mean size is within the margin. Agreement between methods doesn't show that they're right.", "quantities": [{"quantity": "the neutral defect's formation energy, with every element from its own phase, in eV", "methods_and_checks": ["Plane-wave DFT, of single defects or pairs in free-standing monolayers, in cells of 72 to 252 sites at Γ, with no spin–orbit coupling. Each charge's lowest shape and spin was searched for, and charged cells are corrected to a lone defect. HSE06, r²SCAN+rVV10 and rev-vdW-DF2 are relaxed on their own lattices. The screened hybrid, whose exact exchange follows the sheet's screening, is a single point on HSE06's structure. X_Y is X on a site of Y, v a vacancy, ad an adatom and i an interstitial. The levels missed their lab check, by about 15% of the gap against 12 that were measured on substrates, and ordered those no better than chance. HSE06's type of doping was right in 24 of 26 cases. No formation energy was checked against a measurement."], "members": [{"member": "-2%", "HSE06": 2.51, "r²SCAN+rVV10": 2.87, "rev-vdW-DF2": 2.51}, {"member": "0%", "HSE06": 2.5, "r²SCAN+rVV10": 2.87, "rev-vdW-DF2": 2.5}, {"member": "+2%", "HSE06": 2.49, "r²SCAN+rVV10": 2.86, "rev-vdW-DF2": 2.49}, {"member": "+4%", "HSE06": 2.48, "r²SCAN+rVV10": 2.84, "rev-vdW-DF2": 2.48}], "agreement": {"margin": 0.1, "all methods": {"on_each_member's_sign": {"agree": 4, "disagree": 0}, "on_each_pair's_order": {"agree": 0, "disagree": 0, "too_close_to_tell": 6}}, "r²SCAN+rVV10 against HSE06": {"on_each_member's_sign": {"agree": 4, "disagree": 0}, "on_each_pair's_order": {"agree": 0, "disagree": 0, "too_close_to_tell": 6}, "mean_difference": 0.365, "mean_absolute_difference_as_percent_of_the_mean_size": 14.6, "mean_absolute_difference_in_changes_between_members_as_percent_of_their_mean_size": null}, "rev-vdW-DF2 against HSE06": {"on_each_member's_sign": {"agree": 4, "disagree": 0}, "on_each_pair's_order": {"agree": 0, "disagree": 0, "too_close_to_tell": 6}, "mean_difference": 0.0, "mean_absolute_difference_as_percent_of_the_mean_size": 0.0, "mean_absolute_difference_in_changes_between_members_as_percent_of_their_mean_size": null}}}, {"quantity": "the (+1/0) level, in eV above the middle of each method's own gap", "methods_and_checks": ["Plane-wave DFT, of single defects or pairs in free-standing monolayers, in cells of 72 to 252 sites at Γ, with no spin–orbit coupling. Each charge's lowest shape and spin was searched for, and charged cells are corrected to a lone defect. HSE06, r²SCAN+rVV10 and rev-vdW-DF2 are relaxed on their own lattices. The screened hybrid, whose exact exchange follows the sheet's screening, is a single point on HSE06's structure. X_Y is X on a site of Y, v a vacancy, ad an adatom and i an interstitial. The levels missed their lab check, by about 15% of the gap against 12 that were measured on substrates, and ordered those no better than chance. HSE06's type of doping was right in 24 of 26 cases. No formation energy was checked against a measurement."], "members": [{"member": "-2%", "note": "HSE06's gap is 2.15 eV.", "HSE06": -0.97, "screened hybrid": -1.01, "r²SCAN+rVV10": -0.96, "rev-vdW-DF2": -0.93}, {"member": "0%", "note": "HSE06's gap is 2.08 eV.", "HSE06": -0.87, "screened hybrid": -0.91, "r²SCAN+rVV10": -0.86, "rev-vdW-DF2": -0.9}, {"member": "+2%", "note": "HSE06's gap is 1.79 eV. At the charge +1, r²SCAN+rVV10 has another shape or spin than HSE06, and rev-vdW-DF2 starts from that.", "HSE06": -0.64, "screened hybrid": -0.68, "r²SCAN+rVV10": -0.64, "rev-vdW-DF2": -0.69}, {"member": "+4%", "note": "HSE06's gap is 1.49 eV. At the charge +1, r²SCAN+rVV10 has another shape or spin than HSE06, and rev-vdW-DF2 starts from that.", "HSE06": -0.42, "screened hybrid": -0.48, "r²SCAN+rVV10": -0.49, "rev-vdW-DF2": -0.52}], "agreement": {"margin": 0.1, "all methods": {"on_each_member's_sign": {"agree": 4, "disagree": 0}, "on_each_pair's_order": {"agree": 5, "disagree": 0, "too_close_to_tell": 1}}, "screened hybrid against HSE06": {"on_each_member's_sign": {"agree": 4, "disagree": 0}, "on_each_pair's_order": {"agree": 5, "disagree": 0, "too_close_to_tell": 1}, "mean_difference": -0.045, "mean_absolute_difference_as_percent_of_the_mean_size": 6.2, "mean_absolute_difference_in_changes_between_members_as_percent_of_their_mean_size": 3.2}, "r²SCAN+rVV10 against HSE06": {"on_each_member's_sign": {"agree": 4, "disagree": 0}, "on_each_pair's_order": {"agree": 5, "disagree": 0, "too_close_to_tell": 1}, "mean_difference": -0.0125, "mean_absolute_difference_as_percent_of_the_mean_size": 3.1, "mean_absolute_difference_in_changes_between_members_as_percent_of_their_mean_size": 13.3}, "rev-vdW-DF2 against HSE06": {"on_each_member's_sign": {"agree": 4, "disagree": 0}, "on_each_pair's_order": {"agree": 5, "disagree": 0, "too_close_to_tell": 1}, "mean_difference": -0.035, "mean_absolute_difference_as_percent_of_the_mean_size": 7.6, "mean_absolute_difference_in_changes_between_members_as_percent_of_their_mean_size": 23.4}}}, {"quantity": "the (0/-1) level, in eV above the middle of each method's own gap", "methods_and_checks": ["Plane-wave DFT, of single defects or pairs in free-standing monolayers, in cells of 72 to 252 sites at Γ, with no spin–orbit coupling. Each charge's lowest shape and spin was searched for, and charged cells are corrected to a lone defect. HSE06, r²SCAN+rVV10 and rev-vdW-DF2 are relaxed on their own lattices. The screened hybrid, whose exact exchange follows the sheet's screening, is a single point on HSE06's structure. X_Y is X on a site of Y, v a vacancy, ad an adatom and i an interstitial. The levels missed their lab check, by about 15% of the gap against 12 that were measured on substrates, and ordered those no better than chance. HSE06's type of doping was right in 24 of 26 cases. No formation energy was checked against a measurement."], "members": [{"member": "-2%", "note": "HSE06's gap is 2.15 eV.", "HSE06": 0.58, "screened hybrid": 0.53, "r²SCAN+rVV10": 0.44, "rev-vdW-DF2": 0.3}, {"member": "0%", "note": "HSE06's gap is 2.08 eV.", "HSE06": 0.66, "screened hybrid": 0.61, "r²SCAN+rVV10": 0.53, "rev-vdW-DF2": 0.33}, {"member": "+2%", "note": "HSE06's gap is 1.79 eV.", "HSE06": 0.85, "screened hybrid": 0.8, "r²SCAN+rVV10": 0.71, "rev-vdW-DF2": 0.5}, {"member": "+4%", "note": "HSE06's gap is 1.49 eV.", "HSE06": 0.99, "screened hybrid": 0.91, "r²SCAN+rVV10": 0.79, "rev-vdW-DF2": 0.61}], "agreement": {"margin": 0.1, "all methods": {"on_each_member's_sign": {"agree": 4, "disagree": 0}, "on_each_pair's_order": {"agree": 4, "disagree": 0, "too_close_to_tell": 2}}, "screened hybrid against HSE06": {"on_each_member's_sign": {"agree": 4, "disagree": 0}, "on_each_pair's_order": {"agree": 5, "disagree": 0, "too_close_to_tell": 1}, "mean_difference": -0.0575, "mean_absolute_difference_as_percent_of_the_mean_size": 7.5, "mean_absolute_difference_in_changes_between_members_as_percent_of_their_mean_size": 6.3}, "r²SCAN+rVV10 against HSE06": {"on_each_member's_sign": {"agree": 4, "disagree": 0}, "on_each_pair's_order": {"agree": 4, "disagree": 0, "too_close_to_tell": 2}, "mean_difference": -0.152, "mean_absolute_difference_as_percent_of_the_mean_size": 19.8, "mean_absolute_difference_in_changes_between_members_as_percent_of_their_mean_size": 14.8}, "rev-vdW-DF2 against HSE06": {"on_each_member's_sign": {"agree": 4, "disagree": 0}, "on_each_pair's_order": {"agree": 5, "disagree": 0, "too_close_to_tell": 1}, "mean_difference": -0.335, "mean_absolute_difference_as_percent_of_the_mean_size": 43.5, "mean_absolute_difference_in_changes_between_members_as_percent_of_their_mean_size": 22.5}}}]}